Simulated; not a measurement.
{"formula": "BaFeSn3", "space_group": "I4mm", "property": "magnetic ground state among collinear orders", "method": {"name": "r²SCAN", "program": "dft", "known_error": "On metals of V to Ni other than oxides and halides in our tests, it told rightly whether a magnet has a net moment or is an antiferromagnet in 82 of 96, made strong magnets' net moments 14% too large on average, and gave moments to 13 of 22 that have no magnetic order. Its competing phases and elements may have used any of our builds. Put on one zero, their energies agreed within 0.13 meV per atom in nine of ten, but about one magnetic run in fifty ended in another state."}, "notes": ["The moments are spins alone, and a site's is that within a sphere whose radius is about 0.4 of its atom's shortest bond.", "A label such as Sn1 counts that element's sites, in the structure's order.", "The values with spin–orbit coupling rest on a further run, with no atom moved and the spins started along c. All the others leave it out.", "r²SCAN puts the magnetic metals Cr, Fe and Co too low in energy beside many of their compounds, so one that has been made can seem unstable, most of all where that element is among its competing phases. r²SCAN puts grey tin, the reference for Sn, about 0.1 eV per atom too far below white tin, the metal (against the real difference in Mehl et al., arXiv:2010.07168). So a metal's formation energy can be about 0.1 eV too high for each Sn atom, as our fit to measured intermetallics also finds, with a wide scatter. That changes its energy above the hull only where elemental Sn is a competing phase.", "Plain r²SCAN's moments in the antiferromagnetic metals that we tested were about right where the measured ones are large, but 1 to 2 μB too high where those are about 2 μB or less. Plain r²SCAN also gives moments, small or large, to many metals that have no magnetic order."], "caution": "Some of these results are doubtful; see the notes after them.", "values": {"magnetic_order": "antiferromagnetic", "kind_of_order_is_decided_in_this_method": true, "net_moment_μB_per_formula_unit": 0.0, "site_moments_μB": {"Fe": [2.56, -2.56], "Sn1": [0.05, -0.05], "Sn2": [0.04, -0.04]}, "with_spin_orbit": {"sizes_of_spin_moments_μB": {"Fe": 2.56}}, "without_it_on_the_same_k_points": {"sizes_of_spin_moments_μB": {"Fe": 2.56}}, "list_of_orders": [{"order": "the ground state's order (spins opposed in none of the Fe–Fe pairs at 4.97 Å and all at 6.55 Å)", "energy_meV_per_magnetic_atom": -23}, {"order": "spins opposed in half of the Fe–Fe pairs at 4.97 Å and half at 6.55 Å", "energy_meV_per_magnetic_atom": -4.8}, {"order": "parallel spins", "energy_meV_per_magnetic_atom": 0}, {"order": "spins opposed in all of the Fe–Fe pairs at 4.97 Å and half at 6.55 Å", "energy_meV_per_magnetic_atom": 5.0}]}, "structure": {"cell": {"a": 4.929, "c": 11.134}, "sites": [["Ba", "2a", 0, 0, 0], ["Fe", "2a", 0, 0, 0.3427], ["Sn", "2a", 0, 0, 0.5778], ["Sn", "4b", 0, 0.5, 0.2476]], "relaxed_in": "r²SCAN", "starting_structure": "a calculated one from the Alexandria database"}, "ground_state": {"method": "r²SCAN", "program": "dft", "energy_above_hull_meV_per_atom": 161}, "notes_on_the_results": {"notes": ["By their coarse meshes of k-points, the list's energies can be several meV off.", "Spins are parallel out to 4.93 Å, and opposed in all of the Fe–Fe pairs at 6.57 Å and in none at 6.97 Å. The spins form alternating (001) layers, 5.6 Å apart.", "This is the lowest state found from five collinear starts. The list's distances and energies, per Fe, are from rougher runs with fewer k-points, on the structure relaxed from parallel spins. With the two compared states relaxed and with the full k-points, this state lies 38 meV per Fe below parallel spins. The list leaves out the state without moments, which lies at +854."]}}